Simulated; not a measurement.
{"material": "amorphous Ge₁₆Se₄₉Te₃₅", "family": "infrared chalcogenide glasses", "design": {"base": "Se", "second": "Ge", "second_percent": 16, "third": "Te", "third_percent": 35, "fourth": null, "fourth_percent": 0}, "nominal_atomic_percent": {"Ge": 16.0, "Se": 49.0, "Te": 35.0}, "method": "One cell of this glass, which learned potentials quenched from the melt and DFT then relaxed. One cell's values scatter about the glass's. The melts were cooled under a load, which was chosen to bring six trial glasses near their measured densities. So fast a quench leaves more disorder than a real glass has, and the composition may really crystallise or unmix. VASP then calculated the cells in r²SCAN+rVV10 at one k-point, without spin. A cell counts as relaxed if no force is over 0.15 eV/Å. A learned potential proposes how the ions follow a strain or a field, and directions in which it slides are pinned. That can leave one cell's modulus a fifth too high. The moduli are Voigt's averages, an upper bound. Neighbours are counted within 0.4 Å of the sum of their covalent radii but not across four-membered rings, and their means are over the atoms. The mean bond length averages each kind of bond's median. The formation energy is from the elements' crystals and molecules, whose runs had their own cutoff and k-meshes, with no correction. The electrons' responses are plain r²SCAN's. The spectrum is of independent electrons on a finer mesh, with the empty bands raised by HSE06's shift. Tauc's line is fitted where α is 100,000 to 400,000 per cm. The index is at 1550 nm, from that spectrum alone. The index leaves out the defects' absorption, below the Tauc gap or under 0.25 eV in r²SCAN. A nearly gapless cell's index can be a fifth from the others'.", "check_against_measurements": {"summary": "Against measurements on chalcogenide films and glasses, this method's mean error, and its root-mean-square error in a change, were: density 3% low and 4% (32 cases, and 1 with no value); Young's modulus 14% low and 20% (32 cases); index 7% high and 11% (18 cases); dielectric constant κ 4% high and 24% (8 cases, and 2 with no value); Tauc gap 22% low and 29% (27 cases). Over amorphous materials of all sorts, they were 1% high and 2% for 50 bond lengths, and 1% high and 13% for 53 coordination numbers. Between like materials the Tauc gap did no better than predicting no change. There were too few cases to judge dielectric constant κ. No formation energy or thermal conductivity was compared.", "properties": {"density": {"bar": "met", "least_change_taken_as_resolved": "10%"}, "Young's modulus": {"bar": "missed, with an error in a change of 20%, against a bar of 13% and 44% for predicting no change", "least_change_taken_as_resolved": "22%"}, "refractive index": {"bar": "missed, with an error in a change of 11%, against a bar of 3.5% and 22% for predicting no change", "least_change_taken_as_resolved": "13%"}, "mean bond length": {"bar": "missed, with an error in a change of 2.7% among films, against a bar of 2% and 22% for predicting no change", "least_change_taken_as_resolved": "4%"}, "mean coordination number": {"bar": "missed, with an error in a change of 13% (15% among films), against a bar of 10% and 69% for predicting no change", "least_change_taken_as_resolved": "17%"}}, "failed": {"Tauc gap, between like materials": "an error in a change of 29%, against a bar of 9% and 24% for predicting no change"}}, "atoms_in_the_cell": {"Ge": 16, "Se": 49, "Te": 35}, "density_g_per_cm3": 4.8, "youngs_modulus_gpa": 15.097, "mean_coordination": 2.36, "mean_bond_length_angstrom": 2.52, "formation_energy_ev_per_atom": -0.049, "bulk_modulus_gpa": 14.175, "shear_modulus_gpa": 5.708, "failures": [], "structure_from_the_learned_potential": {"cubic_cell_side_angstrom": 14.808, "positions_angstrom": {"Ge": [[8.855, 0.749, 4.907], [14.658, 8.372, 2.469], [7.222, 11.616, 0.744], [11.423, 3.415, 0.284], [14.492, 3.308, 13.088], [8.783, 3.449, 6.368], [2.207, 10.976, 1.461], [8.297, 13.076, 3.141], [2.788, 13.351, 9.283], [1.754, 1.796, 8.058], [11.845, 6.977, 0.954], [0.874, 2.783, 5.238], [0.234, 6.384, 5.706], [2.514, 3.57, 13.914], [1.81, 10.127, 10.427], [9.471, 5.075, 3.025]], "Se": [[9.256, 11.233, 1.983], [1.519, 4.86, 4.342], [1.592, 8.749, 0.897], [12.294, 13.107, 4.175], [1.234, 6.837, 7.799], [8.43, 13.29, 5.517], [4.769, 14.613, 9.446], [7.588, 3.917, 2.102], [9.88, 7.286, 2.275], [0.867, 5.255, 13.76], [0.289, 10.592, 8.708], [0.833, 14.705, 9.133], [11.327, 13.1, 12.121], [2.838, 2.944, 1.368], [2.892, 11.832, 7.43], [8.18, 12.928, 13.775], [1.521, 1.835, 12.642], [12.96, 10.022, 2.158], [14.561, 2.95, 7.346], [12.272, 9.055, 14.782], [2.961, 11.105, 3.704], [6.058, 12.801, 2.447], [13.459, 2.196, 0.135], [10.465, 6.487, 10.664], [5.619, 9.04, 7.094], [3.769, 11.579, 14.584], [10.614, 1.972, 5.953], [12.999, 3.546, 11.342], [0.745, 12.845, 1.23], [11.312, 3.616, 2.668], [0.772, 8.492, 4.678], [12.748, 5.9, 5.667], [6.529, 13.011, 12.178], [11.385, 9.621, 5.536], [4.026, 7.58, 4.386], [4.537, 6.377, 2.378], [0.979, 8.717, 12.169], [6.021, 1.061, 0.09], [2.769, 1.5, 5.913], [9.274, 0.378, 2.608], [11.529, 5.491, 13.925], [2.62, 12.18, 11.349], [9.249, 5.537, 5.35], [4.49, 4.163, 12.72], [14.272, 1.623, 3.738], [8.495, 3.999, 8.649], [13.773, 6.219, 2.114], [3.737, 9.11, 9.552], [6.977, 2.09, 5.63]], "Te": [[13.781, 11.106, 4.877], [8.071, 5.701, 13.687], [10.603, 11.904, 7.693], [4.685, 4.548, 7.618], [5.388, 6.016, 14.283], [3.537, 6.919, 10.902], [9.13, 8.188, 8.952], [5.617, 4.332, 3.608], [12.312, 12.724, 14.426], [11.808, 0.811, 9.022], [5.634, 9.822, 14.518], [8.7, 8.365, 13.231], [0.089, 12.457, 13.496], [12.451, 0.719, 11.736], [9.482, 14.114, 9.078], [5.023, 12.764, 6.309], [13.465, 0.031, 5.615], [9.348, 1.972, 14.412], [6.857, 2.289, 10.855], [11.385, 10.211, 9.739], [10.978, 4.758, 8.933], [14.519, 5.588, 9.537], [13.656, 7.677, 11.198], [6.182, 7.032, 5.654], [13.545, 11.97, 10.31], [6.411, 12.444, 8.662], [3.21, 3.204, 9.629], [7.301, 9.065, 10.991], [1.296, 12.934, 4.35], [7.923, 10.289, 7.132], [5.813, 6.01, 9.679], [9.518, 1.776, 11.682], [12.195, 7.937, 7.202], [5.303, 0.575, 12.46], [3.713, 0.585, 1.085]]}}, "structure_relaxed_by_dft": {"cubic_cell_side_angstrom": 14.866, "positions_angstrom": {"Ge": [[8.871, 0.744, 4.893], [14.658, 8.488, 2.509], [7.26, 11.625, 0.63], [11.426, 3.586, 0.277], [14.55, 3.375, 13.238], [8.772, 3.433, 6.429], [2.216, 11.079, 1.523], [8.323, 13.125, 3.062], [2.881, 13.336, 9.292], [1.817, 1.781, 8.002], [11.791, 7.104, 1.029], [0.839, 2.797, 5.185], [0.16, 6.408, 5.741], [2.575, 3.53, 13.983], [1.792, 10.134, 10.435], [9.452, 5.108, 3.102]], "Se": [[9.351, 11.357, 1.851], [1.346, 4.904, 4.267], [1.513, 8.883, 0.906], [12.381, 13.155, 4.237], [1.307, 6.815, 7.773], [8.459, 13.325, 5.447], [4.872, 14.596, 9.451], [7.57, 3.861, 2.265], [9.775, 7.316, 2.314], [0.946, 5.266, 13.958], [0.278, 10.636, 8.72], [0.942, 14.725, 9.072], [11.482, 13.202, 12.11], [3.017, 2.917, 1.373], [3.029, 11.769, 7.48], [8.174, 12.984, 13.724], [1.448, 1.802, 12.812], [12.986, 10.179, 2.257], [14.628, 2.879, 7.319], [12.185, 9.216, 0.099], [2.999, 11.176, 3.772], [6.089, 12.765, 2.369], [13.37, 2.237, 0.132], [10.438, 6.479, 10.734], [5.819, 8.984, 7.168], [3.803, 11.655, 14.695], [10.618, 2.005, 5.945], [13.066, 3.687, 11.479], [0.737, 12.962, 1.372], [11.326, 3.691, 2.669], [0.751, 8.504, 4.709], [12.722, 5.944, 5.841], [6.503, 13.02, 12.129], [11.475, 9.637, 5.601], [4.017, 7.554, 4.473], [4.52, 6.365, 2.468], [0.938, 8.786, 12.221], [6.063, 0.889, 14.856], [2.81, 1.599, 5.832], [9.247, 0.412, 2.574], [11.655, 5.663, 13.994], [2.617, 12.19, 11.361], [9.244, 5.543, 5.442], [4.515, 4.084, 12.715], [14.353, 1.556, 3.693], [8.378, 4.066, 8.696], [13.706, 6.346, 2.202], [3.674, 9.053, 9.542], [6.992, 2.021, 5.728]], "Te": [[13.928, 11.201, 4.951], [8.179, 5.674, 13.719], [10.715, 11.972, 7.639], [4.794, 4.57, 7.721], [5.535, 5.736, 14.451], [3.547, 6.979, 11.094], [9.217, 8.199, 8.972], [5.576, 4.325, 3.707], [12.422, 12.763, 14.408], [11.849, 0.9, 9.009], [5.633, 9.835, 14.506], [8.624, 8.445, 13.326], [0.186, 12.529, 13.645], [12.561, 0.876, 11.723], [9.511, 14.207, 8.942], [5.122, 12.752, 6.359], [13.445, 0.107, 5.661], [9.215, 2.365, 14.413], [6.932, 2.149, 10.721], [11.47, 10.398, 9.793], [10.879, 4.549, 9.2], [14.716, 5.657, 9.582], [13.747, 7.749, 11.087], [6.27, 7.014, 5.617], [13.659, 12.087, 10.363], [6.608, 12.373, 8.642], [3.188, 3.225, 9.628], [7.323, 8.985, 10.976], [1.345, 13.01, 4.387], [8.081, 10.292, 7.093], [5.825, 6.14, 9.791], [9.464, 1.638, 11.731], [12.213, 8.01, 7.364], [5.262, 0.478, 12.385], [3.756, 0.527, 0.985]]}}, "run_times": ["melt and quench on a learned NEP in LAMMPS, and an anneal on PET-MAD-S 1.6, 6 runs (100 atoms): 772 to 1,375 s each on 4 vCPUs (AMD EPYC, Intel Xeon).", "r²SCAN+rVV10 relaxation in VASP, 6 runs (100 atoms): 992 to 2,312 s each on 16 vCPUs (AMD EPYC, Intel Xeon).", "r²SCAN response to a field in VASP, with no result, 2 runs: 110 to 9,556 s each on 16 vCPUs (AMD EPYC, Intel Xeon).", "r²SCAN+rVV10 elastic constants in VASP, 5 runs (100 atoms): 1,114 to 1,611 s each on 16 vCPUs (AMD EPYC, Intel Xeon).", "HSE06 levels in VASP, 4 runs (100 atoms): 211 to 481 s each on 16 vCPUs (AMD EPYC).", "r²SCAN optical spectrum in VASP, 4 runs (100 atoms): 495 to 1,074 s each on 16 vCPUs (AMD EPYC, Intel Xeon).", "r²SCAN+rVV10 elastic constants in VASP, with no result: 1,472 s on 16 vCPUs (AMD EPYC).", "r²SCAN response to a field in VASP, 2 runs (100 atoms): 1,276 to 1,335 s each on 16 vCPUs (Intel Xeon).", "r²SCAN+rVV10 force constants in VASP, 2 runs (100 atoms): 476 to 770 s each on 16 vCPUs (AMD EPYC)."]}